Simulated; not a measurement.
{"material": "amorphous SiO₂/largely crystalline HfO₂ with an oxide layer of 50% Be and 50% P", "family": "dipole layers between amorphous silica and largely crystalline hafnia", "design": {"dopant": "Be", "codopant": "P", "share": 50}, "added_cations_1e14_per_cm2": {"Be": 3.63, "P": 3.63}, "method": "Learned potentials made this structure. NEP89 quenched the two films, and PET-MAD relaxed them, and then, with every mass set to 25 u, melted the middle of the stack at 5000 K, held it at 3200 K for 4.5 ps, cooled it to 1400 K in 9 ps and then to 100 K, and relaxed it. r²SCAN at 500 eV (PAW, Γ point, dipole correction) then relaxed it for up to 12 steps, towards 0.12 eV/Å. Atoms tagged 0 stayed where the potentials put them, and those tagged 2 moved as one body. The undoped stacks' and crystalline oxides' values were calculated beforehand in the DFT code, with the same PAW files. A threshold shift is the vacuum step of a blank, which is the same stack with a layer of HfO₂, less this stack's. In trials with P alone, no chain of bonds joined the silica to the hafnia in 3 of 16 cells. The shift of such a cell is that of two separate faces with the oxide between them, and not of a bonded gate stack.", "check_against_measurements": "This method missed its check: for six elements, differences between mean shifts were 0.32 V off, where 0.25 was allowed and predicting no change gives 0.44. That supports a large change's direction, and not its size. The other quantities are unchecked. No measured shift was compared for Be. No measured shift was compared for P.", "limits": "There is no silicon channel, gate metal or fixed charge, and the layer was put at the interface by hand. The potentials have no explicit long-range electrostatics. PET-MAD's energies favour large dipoles more than r²SCAN's do, so it probably exaggerates differences between layers. The slab's free faces can set its gap. The melt's height is fixed by an assumed volume for each oxide, which the added thickness mostly repeats.", "note": "This is one small glass. Its step scatters from glass to glass by 0.6 to 1.2 V, depending on the layer, so only the mean of many is a prediction. A state's shares are as the DFT code divides it among the atoms, and another division would give other shares.", "zero_of_the_shifts": "The blank only adds HfO₂ to HfO₂, which should shift nothing, yet its vacuum step lies 0.26 ± 0.05 V from that of the stack with no layer, for an unknown cause. So the zero of these shifts is unsure by about that much, and those from the blank were mostly more negative than the measured ones. This layer's mean shift is negative from the blank and positive from the stack with no layer, so the calculation doesn't show which way it moves a threshold.", "threshold_shift_of_all_cells_V": {"mean": -0.254, "standard_error": 0.106, "cells": 126, "mean_from_the_stack_with_no_layer": 0.026}, "r2SCAN": {"vacuum_step_hafnia_less_silica_eV": -1.874, "slab_gap_eV": 3.976, "highest_filled_state_shares": {"Si": 0.04, "O": 0.94, "Hf": 0.0, "Be": 0.02, "P": 0.0}, "lowest_empty_state_shares": {"Si": 0.0, "O": 0.38, "Hf": 0.62, "Be": 0.0, "P": 0.0}, "threshold_shift_V": 0.346, "largest_force_left_eV_per_angstrom": 0.097, "dopants": {"Be": {"effective_coordination_number": 3.12, "oxygen_bond_angstrom": 1.559, "share_of_its_oxygens_on_Si": 0.25, "share_of_its_oxygens_on_Hf": 0.33}, "P": {"effective_coordination_number": 3.95, "oxygen_bond_angstrom": 1.534, "share_of_its_oxygens_on_Si": 0.12, "share_of_its_oxygens_on_Hf": 0.56}}, "Si_O_Si_bridges": 44, "oxygens_on_one_Si": 8, "O_O_bonds": 0}, "structure_from_the_learned_potentials": {"cell_angstrom": [10.5, 10.5, 29.0], "elements": "Si O O O O O O O O O Si O Si O O Si Si Si O O O O Si O O O O O Si O O Si O O O Si Si O O O O O O O O Si O Si O O Si Si Si O Si Si Si Si O O Si O O Si O O O Si O O Si O O O Hf Hf Hf O O Hf Hf O O O O Hf O O O Hf O O Hf O O O Hf O O Hf Hf Hf O Hf O O O O Hf O Hf O O O Hf Hf O O O O Hf O Hf O Hf O O O O Hf O O O O O O O Hf O O O O Hf Hf O O Be O P O O Be O O O P P O O O P O O Be O Be", "tags": "1011111110001011000010010010010011111100010010001011111110001100110001112112111111112222111212121212212112212222211121222121221212221121112112221111111111111111111111", "positions_angstrom": [[6.285, 3.699, 11.403], [1.604, 3.578, 8.611], [8.94, 1.591, 9.704], [0.554, 5.487, 10.018], [5.939, 4.035, 12.974], [8.203, 9.592, 9.73], [7.328, 0.549, 11.634], [5.925, 5.022, 10.503], [5.71, 9.167, 10.474], [5.848, 6.997, 8.974], [1.526, 3.075, 7.078], [8.261, 9.441, 5.347], [8.493, 1.677, 11.265], [1.726, 1.472, 7.013], [9.717, 6.82, 11.884], [10.062, 6.749, 10.278], [8.939, 3.014, 5.993], [4.393, 4.19, 7.02], [9.164, 0.213, 7.47], [5.529, 4.785, 5.962], [3.957, 0.445, 10.793], [5.599, 0.946, 6.176], [9.341, 0.075, 5.852], [9.551, 8.392, 14.038], [7.541, 5.536, 7.531], [2.897, 3.779, 6.415], [1.87, 1.508, 12.47], [0.413, 10.182, 5.591], [8.28, 0.438, 8.791], [7.985, 6.391, 13.908], [4.138, 5.215, 8.253], [7.196, 8.347, 5.979], [2.2, 3.553, 10.944], [7.65, 8.433, 12.13], [1.03, 10.462, 10.365], [0.56, 8.951, 14.271], [1.496, 9.175, 9.453], [5.31, 2.564, 10.922], [1.435, 9.415, 7.831], [3.192, 10.084, 5.942], [8.231, 4.339, 5.29], [0.93, 9.655, 12.867], [5.116, 2.912, 7.716], [6.744, 0.899, 8.505], [8.594, 6.695, 9.565], [7.1, 5.345, 5.972], [7.702, 2.66, 7.017], [7.386, 6.855, 8.475], [3.035, 8.754, 9.809], [7.171, 6.848, 5.291], [1.96, 4.679, 9.837], [4.804, 5.798, 9.596], [0.788, 0.45, 11.897], [7.853, 3.166, 11.461], [4.328, 9.782, 9.791], [8.733, 7.537, 12.943], [7.188, 9.529, 11.009], [1.708, 10.411, 6.574], [7.702, 8.119, 7.509], [9.097, 1.572, 5.201], [2.087, 3.091, 12.439], [3.338, 3.563, 13.328], [4.488, 10.1, 8.171], [6.295, 1.896, 7.314], [0.418, 8.022, 9.792], [1.56, 7.763, 14.786], [5.653, 8.899, 5.997], [4.717, 10.113, 6.562], [10.487, 3.394, 6.504], [9.839, 1.225, 12.072], [4.839, 3.091, 13.706], [3.253, 5.745, 10.268], [4.604, 6.046, 23.798], [5.67, 4.078, 18.046], [1.728, 6.417, 16.249], [6.043, 9.549, 22.272], [4.679, 1.863, 18.486], [0.786, 3.915, 13.013], [1.07, 9.544, 20.053], [7.736, 1.003, 19.711], [1.512, 7.677, 19.417], [4.958, 1.496, 13.313], [2.953, 2.796, 18.826], [6.378, 6.095, 20.198], [2.162, 6.048, 23.747], [0.792, 2.548, 22.266], [9.855, 9.548, 23.798], [4.928, 0.799, 21.98], [8.332, 10.12, 16.521], [2.649, 10.143, 16.348], [6.796, 9.617, 20.053], [10.177, 7.798, 21.984], [5.051, 4.968, 16.4], [4.929, 7.797, 21.985], [5.044, 3.383, 15.272], [10.178, 4.299, 21.982], [2.045, 2.889, 16.971], [2.162, 2.548, 23.74], [3.825, 0.449, 19.448], [8.708, 4.297, 23.375], [6.046, 2.548, 22.277], [7.058, 4.316, 19.566], [9.855, 6.048, 23.798], [7.39, 7.796, 19.602], [0.745, 5.966, 20.188], [4.928, 4.297, 21.984], [2.204, 0.796, 21.785], [8.636, 6.726, 16.345], [0.793, 6.049, 22.272], [2.162, 9.552, 23.745], [3.456, 4.296, 23.372], [7.413, 2.551, 23.754], [7.456, 4.294, 21.791], [1.264, 0.755, 17.701], [10.318, 4.203, 19.442], [10.118, 9.775, 17.513], [7.456, 0.803, 21.791], [0.741, 2.528, 20.21], [7.455, 7.798, 21.79], [4.603, 9.547, 23.796], [3.456, 0.796, 23.37], [9.369, 0.358, 18.949], [6.042, 6.047, 22.274], [0.492, 6.345, 17.775], [3.457, 7.796, 23.374], [7.413, 9.551, 23.745], [4.173, 9.234, 17.358], [2.206, 4.3, 21.786], [1.492, 8.559, 17.508], [8.707, 7.797, 23.374], [9.856, 2.546, 23.795], [10.177, 0.797, 21.98], [3.869, 6.806, 16.884], [1.117, 2.696, 15.147], [4.604, 2.545, 23.799], [6.09, 2.43, 20.056], [6.115, 0.222, 15.449], [1.923, 0.961, 19.669], [7.413, 6.049, 23.747], [8.597, 2.967, 19.606], [8.63, 5.487, 18.855], [2.205, 7.798, 21.79], [0.793, 9.548, 22.27], [8.708, 0.797, 23.375], [7.832, 1.989, 15.939], [0.397, 3.615, 17.723], [8.175, 3.319, 15.346], [6.152, 6.558, 15.611], [7.616, 6.126, 15.406], [2.946, 4.647, 16.444], [3.61, 1.446, 16.74], [9.37, 6.595, 17.809], [5.876, 7.639, 18.203], [9.341, 3.501, 14.415], [3.578, 10.122, 14.7], [7.223, 0.67, 16.364], [0.306, 3.816, 14.48], [3.515, 7.578, 19.184], [0.582, 9.994, 15.544], [9.156, 8.092, 18.544], [4.389, 7.857, 17.933], [7.437, 4.613, 15.733], [0.569, 5.169, 15.152], [4.86, 0.384, 14.471], [6.628, 0.958, 17.833], [4.783, 1.358, 11.627]]}, "structure_after_r2SCAN": {"cell_angstrom": [10.5, 10.5, 29.0], "elements": "Si O O O O O O O O O Si O Si O O Si Si Si O O O O Si O O O O O Si O O Si O O O Si Si O O O O O O O O Si O Si O O Si Si Si O Si Si Si Si O O Si O O Si O O O Si O O Si O O O Hf Hf Hf O O Hf Hf O O O O Hf O O O Hf O O Hf O O O Hf O O Hf Hf Hf O Hf O O O O Hf O Hf O O O Hf Hf O O O O Hf O Hf O Hf O O O O Hf O O O O O O O Hf O O O O Hf Hf O O Be O P O O Be O O O P P O O O P O O Be O Be", "tags": "1011111110001011000010010010010011111100010010001011111110001100110001112112111111112222111212121212212112212222211121222121221212221121112112221111111111111111111111", "positions_angstrom": [[6.172, 3.739, 11.401], [1.604, 3.578, 8.611], [8.898, 1.625, 9.69], [0.52, 5.529, 10.018], [5.804, 4.064, 12.975], [8.17, 9.61, 9.74], [7.252, 0.6, 11.604], [5.852, 5.086, 10.542], [5.625, 9.226, 10.46], [5.848, 6.997, 8.974], [1.526, 3.075, 7.078], [8.261, 9.441, 5.347], [8.398, 1.74, 11.232], [1.726, 1.472, 7.013], [9.621, 6.864, 11.906], [10.026, 6.786, 10.305], [8.939, 3.014, 5.993], [4.393, 4.19, 7.02], [9.164, 0.213, 7.47], [5.529, 4.785, 5.962], [3.84, 0.501, 10.752], [5.599, 0.946, 6.176], [9.341, 0.075, 5.852], [9.314, 8.522, 13.989], [7.541, 5.536, 7.531], [2.897, 3.779, 6.415], [1.743, 1.622, 12.46], [0.413, 10.182, 5.591], [8.28, 0.438, 8.791], [7.758, 6.508, 13.864], [4.138, 5.215, 8.253], [7.196, 8.347, 5.979], [2.182, 3.626, 10.936], [7.506, 8.46, 12.066], [0.96, 10.54, 10.332], [0.277, 9.162, 14.231], [1.442, 9.221, 9.46], [5.184, 2.632, 10.891], [1.435, 9.415, 7.831], [3.192, 10.084, 5.942], [8.231, 4.339, 5.29], [0.74, 9.764, 12.818], [5.116, 2.912, 7.716], [6.744, 0.899, 8.505], [8.578, 6.703, 9.57], [7.1, 5.345, 5.972], [7.702, 2.66, 7.017], [7.386, 6.855, 8.475], [2.972, 8.794, 9.827], [7.171, 6.848, 5.291], [1.93, 4.728, 9.809], [4.767, 5.842, 9.587], [0.679, 0.559, 11.848], [7.733, 3.212, 11.425], [4.254, 9.828, 9.778], [8.574, 7.595, 12.901], [7.101, 9.588, 10.974], [1.708, 10.411, 6.574], [7.702, 8.119, 7.509], [9.097, 1.572, 5.201], [1.918, 3.213, 12.42], [3.118, 3.734, 13.36], [4.488, 10.1, 8.171], [6.295, 1.896, 7.314], [0.367, 8.076, 9.836], [1.277, 8.014, 14.823], [5.653, 8.899, 5.997], [4.717, 10.113, 6.562], [10.487, 3.394, 6.504], [9.745, 1.338, 12.051], [4.621, 3.225, 13.702], [3.202, 5.819, 10.221], [4.102, 6.44, 23.691], [5.191, 4.437, 17.966], [1.292, 6.55, 16.13], [5.54, 9.944, 22.164], [4.223, 2.21, 18.366], [0.565, 4.04, 12.868], [0.582, 9.946, 19.992], [7.272, 1.388, 19.594], [1.052, 8.073, 19.345], [4.674, 1.637, 13.279], [2.504, 3.135, 18.726], [5.901, 6.478, 20.105], [1.66, 6.442, 23.64], [0.29, 2.943, 22.159], [9.352, 9.942, 23.691], [4.426, 1.193, 21.873], [7.898, 10.415, 16.453], [2.216, 10.457, 16.282], [6.335, 9.992, 19.921], [9.674, 8.193, 21.876], [4.596, 5.224, 16.29], [4.427, 8.191, 21.878], [4.808, 3.589, 15.261], [9.676, 4.693, 21.875], [1.54, 3.139, 16.894], [1.66, 2.943, 23.632], [3.359, 0.797, 19.332], [8.206, 4.691, 23.268], [5.543, 2.942, 22.169], [6.581, 4.704, 19.469], [9.352, 6.442, 23.691], [6.926, 8.166, 19.489], [0.238, 6.356, 20.078], [4.426, 4.691, 21.877], [1.702, 1.19, 21.677], [8.185, 7.09, 16.295], [0.291, 6.443, 22.165], [1.66, 9.946, 23.638], [2.954, 4.69, 23.265], [6.911, 2.945, 23.647], [6.954, 4.688, 21.684], [0.801, 1.171, 17.593], [9.836, 4.589, 19.335], [9.676, 10.131, 17.444], [6.954, 1.198, 21.684], [0.276, 2.922, 20.097], [6.953, 8.192, 21.683], [4.101, 9.941, 23.688], [2.954, 1.19, 23.263], [8.909, 0.76, 18.842], [5.54, 6.441, 22.167], [0.052, 6.724, 17.629], [2.955, 8.191, 23.266], [6.91, 9.946, 23.638], [3.709, 9.507, 17.268], [1.704, 4.694, 21.679], [1.014, 9.032, 17.55], [8.205, 8.192, 23.267], [9.354, 2.941, 23.688], [9.674, 1.192, 21.873], [3.437, 7.065, 16.78], [0.677, 2.902, 15.057], [4.101, 2.94, 23.691], [5.613, 2.801, 19.949], [5.653, 0.386, 15.429], [1.462, 1.335, 19.584], [6.911, 6.443, 23.64], [8.122, 3.356, 19.522], [8.159, 5.888, 18.778], [1.703, 8.192, 21.682], [0.291, 9.942, 22.163], [8.206, 1.192, 23.268], [7.397, 2.19, 15.613], [-0.044, 4.036, 17.612], [7.823, 3.54, 15.11], [5.802, 6.672, 15.443], [7.302, 6.314, 15.347], [2.534, 4.856, 16.297], [3.173, 1.772, 16.631], [8.931, 6.981, 17.726], [5.425, 7.945, 18.086], [8.974, 3.689, 14.126], [3.134, 10.359, 14.639], [6.793, 0.952, 16.229], [-0.067, 3.998, 14.28], [3.049, 7.851, 19.068], [0.194, 10.262, 15.447], [8.73, 8.462, 18.485], [3.932, 8.126, 17.824], [7.292, 4.827, 15.745], [0.16, 5.375, 14.94], [4.454, 0.544, 14.417], [6.231, 1.382, 17.686], [4.583, 1.467, 11.585]]}, "run_times": ["melt and quench of 2 cells with the learned potential PET-MAD, 64 runs (166 atoms): 2,256 to 5,092 s each on 4 vCPUs (AMD EPYC, Intel Xeon).", "r²SCAN relaxation, 126 runs (166 atoms): 120 to 810 s each on 16 vCPUs (AMD EPYC, Intel Xeon).", "HSE06 single point, 4 runs (166 atoms): 592 to 668 s each on 16 vCPUs (AMD EPYC, Intel Xeon)."]}